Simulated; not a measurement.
{"formula": "ZnInGaSe4", "space_group": "I-4", "property": "surface energy and band edges", "of": {"face": "(1 1 0)", "terminations": ["half a plane of InSe2, with Se at 1.75 Å beneath it as cut", "half a plane of InSe2, with Se at 1.75 Å beneath it as cut"]}, "method": {"name": "r²SCAN+rVV10 on a slab, with HSE06 for the band edges that are marked so", "program": "dft", "known_error": "In our tests on ten faces, ionisation energies were on average 0.4 eV off in HSE06 and 0.8 in r²SCAN, and up to 1.1 and 1.7 too low (MgO), and seven faces' affinities 0.3 and 0.4 eV off on average, and up to 0.9 and 1.2; the surface energy is untested."}, "notes": ["The band edges are the crystal's own, and leave out the face's states in the gap, which either side may hold.", "The cut leaves half of one plane on each side, and a face that ends in a whole plane can have very different values.", "The cut breaks 2.2 Ga–Se (2.42 Å), 2.2 In–Se (2.59 Å) and 2.2 Zn–Se (2.47 Å) bonds per nm², for the two new faces together.", "The slab's two sides end in the same planes, but their atoms may lie differently, so its energy and stress are their means, and any pair of numbers has one for each.", "The slab is bare and stoichiometric. A learned potential (PET-OMat) chose its cut and starting positions, from which r²SCAN+rVV10 relaxed it, with its middle held. A reconstruction may have been missed.", "The remaining notes are on the crystal's structure and ground state.", "The gap in r²SCAN+rVV10 is typically 20 to 30% too narrow, by our tests."], "caution": "Some of these results are doubtful; see the notes after them.", "structure": {"cell": {"a": 5.556, "c": 11.401}, "sites": [["Zn", "2a", 0, 0, 0], ["In", "2c", 0, 0.5, 0.25], ["Ga", "2b", 0, 0, 0.5], ["Se", "8g", 0.2193, 0.2733, 0.6261]], "relaxed_in": "r²SCAN+rVV10", "starting_structure": "a calculated one, made by putting other elements into a structure from the Materials Project or the Crystallography Open Database and relaxing it with the learned potential PET-OMat", "slab": {"atoms": 84, "thickness_A": 23.6, "surface_cell": {"a": 6.92, "b": 13.09, "gamma": 98.8}}}, "values": {"mean_surface_energy_J_per_m2": 0.69, "ionisation_energy_eV": [6.31, 6.31], "electron_affinity_eV": [4.61, 4.61], "ionisation_energy_hse06_eV": [6.6, 6.6], "electron_affinity_hse06_eV": [4.42, 4.42], "filled_surface_states_above_valence_top_eV": 0.59, "mean_tensile_surface_stress_averaged_over_directions_N_per_m": 0.1, "outer_atoms_move_out_from_slab_middle_A": [{"Se": {"least": 0.01, "greatest": 0.11}, "In": -0.31}, {"Se": 0.06, "In": -0.28}]}, "ground_state": {"method": "r²SCAN+rVV10", "program": "dft", "energy_above_hull_meV_per_atom": 3, "magnetic_order": "none"}, "notes_on_the_results": {"notes": ["Another cut of this face gives 0.77 J/m².", "Another cut of this face, which the learned potential puts about as low or lower, wasn't calculated to the end or failed a check."]}, "run_times": {"this_property": ["The learned potential PET-OMat, first guess at the structure, which DFT may not use (7 atoms): 10 s on 4 vCPUs (AMD EPYC).", "The learned potential PET-OMat, screening and relaxations of candidate slabs, 4 runs (at most 128 atoms): from 46 s (1 face) to 5.1 min (14 faces) on 16 vCPUs, summing to 8.6 min.", "r²SCAN+rVV10 single point, 24 runs: from 8 s (14 atoms, 42 k-points) to 2.9 min (56 atoms, 50 k-points, cell with vacuum) on 16 vCPUs (AMD EPYC), summing to 23 min.", "r²SCAN+rVV10 single point, 8 runs: from 8 s (7 atoms, 63 k-points) to 1.7 min (7 atoms, 1,088 k-points) on 4 vCPUs, summing to 4.1 min.", "r²SCAN+rVV10 relaxation in a fixed cell, 8 runs (6 k-points, cell with vacuum): from 30 s (28 atoms, 5 steps) to 3.3 min (84 atoms, 6 steps) on 16 vCPUs (AMD EPYC), summing to 13 min.", "r²SCAN+rVV10 single point with band energies, 4 runs (cell with vacuum): from 2.1 min (56 atoms, 8 k-points, bands at 22 k-points) to 4.7 min (84 atoms, 6 k-points, bands at 17 k-points) on 16 vCPUs, summing to 13 min.", "r²SCAN+rVV10 single point with band energies (7 atoms, 4×4×4 k-mesh, bands at 1 k-point): 7 s on 4 vCPUs (AMD EPYC).", "HSE06 single point (7 atoms, 4×4×4 k-mesh): 20 s on 16 vCPUs (AMD EPYC).", "HSE06 single point, 4 runs (cell with vacuum): from 88 s (28 atoms, 6 k-points) to 3.1 min (56 atoms, 4 k-points) on 16 vCPUs (AMD EPYC), summing to 8.8 min.", "Together these used 18 vCPU-hours.", "These runs were for 7 cuts of its faces together."]}}